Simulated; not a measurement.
{"formula": "V5Ge3", "space_group": "I4/mcm", "property": "relaxed structure and ground state", "method": {"name": "rev-vdW-DF2", "program": "VASP 6.6.1", "in_general": "The crystal is relaxed with density functional theory in VASP, a plane-wave PAW code, using rev-vdW-DF2, a nonlocal van der Waals functional, with spin. DFT starts from a learned potential's guess (PET-MAD or PET-OMat) where that lies near the starting structure, and from the starting structure too where the guess goes far. A few collinear magnetic orders are tried wherever a moment survives, and the relaxation keeps the starting symmetry unless such an order lowers it. All this is at 0 K, for perfectly ordered crystals, without zero-point energy, spin–orbit coupling or a Hubbard U. VASP gives the energies, forces and stresses, and our own optimiser moves the atoms and the cell, with the stress corrected for the finite cutoff."}, "structure": {"cell": {"a": 9.526, "c": 4.811}, "sites": [["V", "4b", 0, 0.5, 0.25], ["V", "16k", 0.0757, 0.229, 0], ["Ge", "4a", 0, 0, 0.25], ["Ge", "8h", 0.1658, 0.6658, 0]], "relaxed_in": "rev-vdW-DF2", "starting_structure": "a calculated one from the Materials Project", "before_relaxation": {"space_group": "I4/mcm", "cell": {"a": 9.576, "c": 4.853}, "sites": [["V", "4b", 0, 0.5, 0.25], ["V", "16k", 0.0749, 0.2286, 0], ["Ge", "4a", 0, 0, 0.25], ["Ge", "8h", 0.1664, 0.6664, 0]]}}, "values": {"volume_Å3_per_atom": 13.64, "density_g_per_cm3": 7.19, "formation_energy_eV_per_atom": -0.376, "band_gap_eV": 0.0, "magnetic_order": "none"}, "notes_on_the_results": {"notes": ["Relaxed V₅Ge₃: space group I4/mcm, 16 atoms in the primitive cell, 13.64 Å³ per atom, 7.19 g/cm³", "Neighbours: V1 has 10 V (2 at 2.41 and 8 at 2.94 Å) and 4 Ge at 2.54 Å. V2 has 6 Ge at 2.51 to 2.74 Å and 9 V at 2.63 to 3.25 Å. Ge1 has 2 Ge at 2.41 Å and 8 V at 2.59 Å. Ge2 has 10 V at 2.51 to 2.74 Å.", "Formation energy: −0.376 eV per atom, from bcc V (space group Im-3m) and Ge (space group Fd-3m).", "Magnetism: no moments. No lower state came from starting with parallel or opposed spins.", "Band gap (rev-vdW-DF2): none, so it is a metal. The density of states at the Fermi level, averaged over about 0.1 eV, is 0.61 per eV per atom."]}, "run_times": {"this_calculation": ["VASP, rev-vdW-DF2 single point, 16 runs: from 66 s (16 atoms, 24 k-points, spin-polarised, light settings) to 17 min (32 atoms, 80 k-points, spin-polarised, light settings) on 32 vCPUs, summing to 91 min.", "The learned potential PET-OMat, finite-difference Hessian to precondition DFT's relaxation (16 atoms): 11 s on 4 vCPUs (Intel Xeon).", "VASP, rev-vdW-DF2 relaxation (16 atoms, 96 k-points, 4 steps): 6.4 min on 32 vCPUs (AMD EPYC).", "VASP, rev-vdW-DF2 single point with band energies (16 atoms, 192 k-points, bands at 82 k-points): 6.8 min on 32 vCPUs (AMD EPYC).", "Together these used 55 vCPU-hours."]}}